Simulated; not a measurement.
{"formula": "Zr4NiRu", "space_group": "I422", "property": "optical response and colour of a metal", "method": {"name": "r²SCAN", "program": "dft", "known_error": "In our tests on 21 metals, its reflectance near 633 nm missed the measured one by 4 percentage points in the median, but by 19 to 28 in copper, TiN and AuAl₂, and in an earlier test by 38 in VN."}, "notes": ["The spectrum is that of independent particles, without local fields or spin–orbit coupling. The free electrons' damping isn't calculated, but taken as 0.1 eV. The transitions between bands are smeared by 0.1 eV, and their lifetimes, which would smooth peaks and dips, are left out.", "A reflectance is a flat surface's at normal incidence, and the colour is that of its mirror reflection in daylight. They and ε are means over polarisations. The film is free-standing and has that mean ε, and the sunlight is AM1.5G. The sphere is far smaller than the wavelength, and a value for a range is a mean over photon energy.", "The lowest plasmon is taken as the first energy at which ε₁ rises through zero with an ε₂ under 2, or under 5 if that zero is sharp. The strongest peak of energy loss can lie far higher. Over 8 eV ε₁ often grazes zero, so the plasmon can be many eV wide, and another zero could have counted. Its energy hasn't been tested against measurement."], "values": {"unscreened_plasma_energy_of_free_electrons_eV": 2.92, "polarisation_of_plasmon_and_onset": "none, as they are those of the mean ε", "lowest_plasmon_eV": 16.56, "interband_onset_eV": null, "reflectance_percent": {"450 nm": 55, "550 nm": 58, "633 nm": 57, "650 nm": 57}, "permittivity_at_633_nm": {"ε1": -0.28, "ε2": 25}, "interband_ε2": {"0.5 eV": 88, "0.75 eV": 66, "1 eV": 51, "1.25 eV": 40, "1.5 eV": 30, "2 eV": 25, "3 eV": 16, "5 eV": 8.6}, "plasmonic_quality_−ε1/ε2_at_633_nm": 0.01, "colour_CIELAB": {"L*": 80, "a*": 0, "b*": 2, "C*": 2}, "sunlight_absorbed_by_an_opaque_piece_percent": 38, "daylight_through_a_10_nm_film_percent": 19, "width_of_hyperbolic_range_eV": 0.0, "absorption_of_a_small_sphere_in_water_um2_per_um3": {"400 to 700 nm": 13, "700 to 1350 nm": 4.2}, "mean_interband_ε2_from_800_to_2500_nm": 53}, "structure": {"cell": {"a": 6.417, "c": 5.63}, "sites": [["Zr", "8j", 0.1727, 0.6727, 0.25], ["Ni", "2a", 0, 0, 0], ["Ru", "2b", 0, 0, 0.5]], "relaxed_in": "r²SCAN", "starting_structure": "a calculated one, made by putting other elements into a structure from the Materials Project or the Crystallography Open Database and relaxing it with the learned potential PET-OMat"}, "ground_state": {"method": "r²SCAN", "program": "dft", "energy_above_hull_meV_per_atom": 53, "magnetic_order": "none"}, "notes_on_the_results": {"notes": ["The mean ε₁ first rises through zero at 10.06 eV, but with an ε₂ of 2.2 that is too damped to count as a plasmon. With such a loss a zero counts only if its width is under a fifth of its energy, and this one's width is 4.39 eV. The lowest zero that is sharp, or has little loss, is the plasmon at 16.56 eV.", "The mean ε₂ of the transitions between bands is already over 1 at 0.3 eV, the lowest energy that is looked at, so no onset is given. A clear window, in which it stays under 1 just above the plasmon, is looked for only where the plasmon lies under 5 eV.", "The absorption of a small sphere of it in water has no strong, clear peak between 0.5 and 5 eV, but rises to 63 μm² per μm³ by 5 eV. The sphere's plasmon needs ε₁ near −3.5 and a small ε₂.", "From 0.58 eV to 1.25 eV, ε₁ is negative for one polarisation and positive for another. But to count as hyperbolic it has to be larger in size than ε₂ in both, and no such range is 0.05 eV wide. Within that stretch it comes nearest at 0.84 eV, where ε is −12 + 69i across c and 8.7 + 53i along c."]}, "run_times": {"this_property": ["r²SCAN single point with independent-particle optics (6 atoms, 8×8×8 k-mesh, 108 bands, k·p interpolation between the k-points): 60 s on 4 vCPUs (AMD EPYC)."]}}